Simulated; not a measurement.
{"formula": "Cu3Ag", "space_group": "Pm-3m", "property": "core-level shift in X-ray photoemission", "of": {"line": "Cu 2p", "reference": "copper, in space group 225"}, "method": {"name": "r²SCAN without spin–orbit coupling, with a core electron lifted to the Fermi level on one atom in a supercell of 64 atoms, and the valence electrons relaxed (ΔSCF). Our own script subtracts the reference crystal's result", "program": "VASP 6.6.1", "known_error": "In our tests on 43 lines of metals it missed the measured shifts by 0.3 eV on average, and Pd's and Pt's in intermetallics were about 0.6 too high."}, "notes": ["A positive shift is a higher binding energy than the reference's. The initial-state part is from the level's depth in the ground state, and the screening part is positive where the hole is screened less well than in the reference. Satellites, vibrations and surfaces are left out.", "The level's depth is from the crystal's own cell, and the screening part from two runs of the supercell with the same settings, with the hole and without. There the hole's atom is a species of its own, and the others may have softer PAW files.", "The reference was calculated at its measured structure."], "caution": "The crystal's structure or ground state is in some doubt; see the notes after the results.", "structure": {"cell": {"a": 3.727}, "sites": [["Cu", "3c", 0, 0.5, 0.5], ["Ag", "1a", 0, 0, 0]], "relaxed_in": "r²SCAN", "starting_structure": "an ordered model of a disordered alloy, made by putting other elements into a structure from the Materials Project or the Crystallography Open Database and relaxing it with the learned potential PET-OMat"}, "values": {"binding_energy_from_the_fermi_level_eV": 932.68, "binding_energy_shift_eV": -0.02, "initial_state_part_eV": -0.2, "screening_part_eV": 0.18, "counted_from": "the Fermi level", "reference_counted_from": "the Fermi level"}, "ground_state": {"method": "r²SCAN", "program": "our DFT code", "energy_above_hull_meV_per_atom": 101, "magnetic_order": "none"}, "notes_on_the_results": {"notes": ["The remaining notes are on the crystal's structure and ground state.", "Another structure of this formula, one from OQMD in space group P4/nmm, lies 43 meV per atom below the crystal."]}, "run_times": {"this_property": ["VASP, r²SCAN ground state with its core levels, 2 runs: 18 s (1 atom, 26×26×26 k-mesh) and 32 s (4 atoms, 4,394 k-points) on 16 vCPUs (AMD EPYC).", "VASP, r²SCAN ΔSCF core-level binding energy from a ground state and a core-hole run, 2 runs: 3.9 min (27 atoms, 4×4×4 k-mesh) and 16 min (64 atoms, 3×3×3 k-mesh) on 16 vCPUs (AMD EPYC).", "Together these used 5.4 vCPU-hours.", "Its runs, timed or not, include those on its reference."]}}